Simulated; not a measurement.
{"formula": "LiSbS2", "space_group": "R-3", "property": "dielectric response", "method": {"name": "r²SCAN perturbation theory, at 0 K", "program": "dft", "known_error": "In our tests against measurements, in r²SCAN, electronic permittivities of main-group and closed-shell compounds were typically 4% too high (65 crystals), and static ones from 20 to 40 were 16% off (20, mostly measured at room temperature)."}, "notes": ["The indices and the reflectance, at normal incidence, hold well below the gap and above the vibrations, and the polarisability is by Clausius and Mossotti's relation. A single permittivity is a mean over directions, and the single index and the reflectance follow from the mean electronic permittivity. The principal indices are listed lowest first, and the birefringence is their spread.", "Tensors have x along a and y in the plane of a and b, and a Born tensor is that of the atom at its site's listed position, with a row for each direction of the field. An element's sites are numbered in the structure's order.", "The listed frequencies are harmonic, at Γ and transverse, with each degenerate set given once. Stability away from Γ wasn't calculated.", "The values leave out spin–orbit coupling.", "The remaining notes are on the crystal's structure and ground state.", "A real form can lie above another if it is made at high pressure or temperature. DFT can also misrank two forms, as r²SCAN puts rutile above anatase, and hcp Co above bcc.", "The gap in r²SCAN is typically 20 to 30% too narrow, by our tests."], "caution": "Some of these results are doubtful; see the notes after them.", "values": {"static_permittivity": 21.7, "electronic_permittivity": 7.22, "ionic_permittivity": 14.5, "refractive_index": 2.69, "principal_refractive_indices": [2.434, 2.805, 2.805], "birefringence": 0.372, "reflectance_below_the_gap": 0.209, "electronic_polarisability_Å3_per_formula_unit": 14.3, "static_permittivity_tensor": [[26.3, 0, 0], [0, 26.3, 0], [0, 0, 12.6]], "electronic_permittivity_tensor": [[7.87, 0, 0], [0, 7.87, 0], [0, 0, 5.92]], "born_charges_e": [{"site": "Li", "mean": 1.38, "tensor": [[1.44, 0.16, 0.11], [0.15, 1.35, -0.07], [-0.21, 0.19, 1.35]]}, {"site": "Sb", "mean": 3.24, "tensor": [[4.41, 0.22, 1.27], [0.27, 3.22, -1.03], [0.54, -0.21, 2.08]]}, {"site": "S1", "mean": -2.34, "tensor": [[-2.79, -0.66, -0.4], [-0.64, -2.28, 0.19], [-0.48, 0.33, -1.96]]}, {"site": "S2", "mean": -2.27, "tensor": [[-2.55, -1.08, -0.5], [-1.14, -2.79, 0.39], [-0.48, 0.64, -1.47]]}], "infrared_active_frequencies_cm-1": [61, 65, 93, 99, 110, 124, 127, 145, 152, 160, 193, 201, 214, 217, 234, 246, 257, 266, 307, 312, 345, 359], "permittivity_that_each_adds": [0.0, 1.14, 0.56, 0.42, 2.07, 0.22, 2.64, 0.09, 0.1, 0.01, 4.72, 0.26, 0.21, 0.64, 0.02, 0.05, 0.3, 0.56, 0.15, 0.17, 0.08, 0.09], "other_optical_frequencies_cm-1": [46, 57, 64, 65, 94, 111, 121, 126, 137, 148, 154, 164, 195, 201, 220, 221, 225, 244, 245, 284, 319, 321, 340, 352], "highest_polar_longitudinal_frequency_cm-1": 369}, "structure": {"cell": {"a": 14.029, "c": 9.398}, "sites": [["Li", "18f", 0.0124, 0.4222, 0.1747], ["Sb", "18f", 0.0515, 0.8788, 0.8169], ["S", "18f", 0.0054, 0.5796, 0.338], ["S", "18f", 0.0477, 0.8714, 0.3168]], "relaxed_in": "r²SCAN", "starting_structure": "a calculated one from the Materials Project"}, "ground_state": {"method": "r²SCAN", "program": "dft", "energy_above_hull_meV_per_atom": 16, "magnetic_order": "none"}, "notes_on_the_results": {"notes": ["The k-mesh may be coarse for the vibrations. It wasn't refined further, since a small error in their forces would change the static permittivity by under 4%.", "Of the 14.5 that the ions add to the mean permittivity, 4.72 comes from the vibration at 193 cm⁻¹ (kinetic energy 78% Li and 19% S), 2.64 from that at 127 cm⁻¹ (72% S, 18% Sb and 11% Li) and 2.07 from that at 110 cm⁻¹ (76% S, 13% Sb and 11% Li). The lowest vibration that adds 0.1 or more is at 65 cm⁻¹ (79% Sb and 18% S), and adds 1.14. The polar vibrations' mean frequency, weighted by what each adds and taken over inverse squares, is 127 cm⁻¹.", "The lowest optical vibration's kinetic energy is 77% Sb and 21% S, and the highest one's 81% S and 17% Sb.", "The structure's symmetry forbids piezoelectricity.", "The remaining notes are on the crystal's structure and ground state.", "The crystal lies 16 meV per atom above another structure of this formula, one from our own calculations in space group Pnma."]}, "run_times": {"this_property": ["r²SCAN DFPT Γ-point phonons, permittivity and Born charges with their ground state (24 atoms, 3×3×3 k-mesh, further k-points of its own for the field's response): 77 s on 16 vCPUs (Intel Xeon)."]}}